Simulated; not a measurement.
{"formula": "TlNiNpSe3", "space_group": "P2_1/m", "property": "magnetic ground state among collinear orders", "method": {"name": "r²SCAN+rVV10", "program": "dft", "known_error": "On compounds of Ce, Yb and the actinides in our tests, it told rightly whether a magnet has a net moment or is an antiferromagnet in 29 of 41, and gave moments to 30 of 43 that have no magnetic order."}, "notes": ["The moments are spins alone, and a site's is that within a sphere whose radius is about 0.4 of its atom's shortest bond.", "A label such as Se1 counts that element's sites, in the structure's order.", "The values with spin–orbit coupling rest on a further run, with no atom moved and the spins started along c. All the others leave it out. A small change in an actinide's spin doesn't show that the coupling matters little.", "A partly filled 5f shell has several states in r²SCAN, and a calculation can end in one that is up to 0.1 eV per atom above the lowest, with another gap and another ranking of the magnetic orders.", "The moments on neptunium are the spins alone, without the orbital moment, which opposes the spin and is usually as large or larger. The real moments on neptunium, and their order, may be quite different, or they may vanish.", "Plain r²SCAN's moments in the antiferromagnetic metals that we tested were about right where the measured ones are large, but 1 to 2 μB too high where those are about 2 μB or less. Plain r²SCAN also gives moments, small or large, to many metals that have no magnetic order.", "r²SCAN puts the filled 5f levels of neptunium too high and the empty ones too low, which can close a gap.", "Without a U, r²SCAN+rVV10 can turn an insulating sulfide or selenide with moments into a metal, as r²SCAN did GaV₄S₈ in our tests, though most such metals had no gap in HSE06 either."], "caution": "Some of these results are doubtful; see the notes after them.", "structure": {"cell": {"a": 9.136, "b": 4.049, "c": 9.208, "beta": 106.55}, "sites": [["Tl", "2e", 0.1901, 0.25, 0.2236], ["Ni", "2e", 0.0789, 0.25, 0.5848], ["Np", "2e", 0.6739, 0.25, 0.1615], ["Se", "2e", 0.1122, 0.25, 0.8547], ["Se", "2e", 0.5491, 0.25, 0.8332], ["Se", "2e", 0.8091, 0.25, 0.4795]], "relaxed_in": "r²SCAN+rVV10", "starting_structure": "a calculated one from the Alexandria database"}, "values": {"magnetic_order": "antiferromagnetic", "kind_of_order_is_decided_in_this_method": false, "net_moment_μB_per_formula_unit": 0.0, "site_moments_μB": {"Ni": [1.1, -1.1], "Np": [3.4, -3.4], "Se1": [0.09, -0.09], "Se2": [0.08, -0.08], "Se3": [0.18, -0.18]}, "with_spin_orbit": {"sizes_of_spin_moments_μB": {"Ni": 1.07, "Np": 3.22, "Se": 0.11}}, "without_it_on_the_same_k_points": {"sizes_of_spin_moments_μB": {"Ni": 1.1, "Np": 3.4, "Se": 0.12}}, "list_of_orders": [{"order": "the ground state's order (spins opposed in none of the Ni–Ni pairs at 2.71 Å, all of the Ni–Np pairs at 3.41 Å, none of the Np–Np pairs at 4.20 Å and none of the Ni–Np pairs at 7.28 Å)", "energy_meV_per_magnetic_atom": -0.7}, {"order": "Ni opposed to Np (spins opposed in none of the Ni–Ni pairs at 2.71 Å, all of the Ni–Np pairs at 3.41 Å, none of the Np–Np pairs at 4.20 Å and all of the Ni–Np pairs at 7.28 Å)", "energy_meV_per_magnetic_atom": 0}, {"order": "spins opposed in none of the Ni–Ni pairs at 2.71 Å, all of the Ni–Np pairs at 3.41 Å, all of the Np–Np pairs at 4.20 Å and none of the Ni–Np pairs at 7.28 Å", "energy_meV_per_magnetic_atom": 7.2}, {"order": "spins opposed in all of the Ni–Ni pairs at 2.71 Å, all of the Ni–Np pairs at 3.41 Å, none of the Np–Np pairs at 4.20 Å and none of the Ni–Np pairs at 7.28 Å (0.5 to 0.9 μB on Ni)", "energy_meV_per_magnetic_atom": 52}]}, "ground_state": {"method": "r²SCAN+rVV10", "program": "dft", "energy_above_hull_meV_per_atom": 53}, "notes_on_the_results": {"notes": ["By their coarse meshes of k-points, the list's energies can be several meV off.", "The magnetic order is undecided, since the lowest states are too close to rank with confidence. One of them has a net moment of 2.0 μB per formula unit, and the values are for another. Spins are parallel out to 2.71 Å, and opposed in all of the Ni–Np pairs at 3.41 Å and in none of the Ni–Ni pairs at 4.05 Å.", "This is the lowest state found from 25 collinear starts. The list's distances and energies, per Ni or Np atom, are from rougher runs with fewer k-points, on the structure relaxed from parallel spins. With the two compared states relaxed and with the full k-points, this state lies 1.9 meV per Ni or Np atom below the state that parallel spins led to. Some spins of a parallel start turned over by themselves, so there is no relaxed parallel state to compare with. The list leaves out further states, from +9.2 up."]}}